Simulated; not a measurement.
{"formula": "Sr8CuAg2", "space_group": "Cm", "property": "orbital make-up of the electronic states", "method": {"name": "r²SCAN, with Löwdin's projections of the states", "program": "our DFT code", "known_error": "In our tests on 61 crystals, our DFT code and VASP agreed within 0.05 eV on a centre and 1 point on a share nine times in ten, but another choice of orbitals often changes a share by 10 to 60% of itself, and typically moves a centre by 0.1 eV, or by 0.3 for an early metal's d and 0.7 for a metal's p."}, "notes": ["Our DFT code projects the states on free atoms' orbitals, made orthogonal by Löwdin's method, and our own script averages over energy, so counts and shares are approximate.", "The remaining notes are on the crystal's structure and ground state.", "r²SCAN can give a metal moments that are too large, or that the real one lacks, and can choose the wrong order."], "caution": "Some of these results are doubtful; see the notes after them.", "structure": {"cell": {"a": 9.689, "b": 14.136, "c": 7.154, "beta": 108.74}, "sites": [["Sr", "2a", 0, 0, 0], ["Sr", "2a", 0.2801, 0, 0.616], ["Sr", "4b", 0.1363, 0.3015, 0.792], ["Sr", "4b", 0.3482, 0.3693, 0.4003], ["Sr", "4b", 0.43, 0.1336, 0.1812], ["Cu", "2a", 0.6475, 0, 0.0345], ["Ag", "4b", 0.1472, 0.1849, 0.3201]], "relaxed_in": "r²SCAN", "starting_structure": "a calculated one from the Alexandria database"}, "values": {"filled_shells": null, "shares_at_the_fermi_level_percent": null}, "ground_state": {"method": "r²SCAN", "program": "our DFT code", "energy_above_hull_meV_per_atom": 95, "magnetic_order": "ferromagnetic", "kind_of_order_is_decided_in_this_method": false}, "notes_on_the_results": {"notes": ["A run for this analysis departs from the ground state's: a moment differs by 0.67 μB. So one of the two isn't converged, or they are in different states. For that reason its figures, which follow, don't count as the crystal's values. Filled states per atom, of the shells that this analysis covers, with their centre, and in brackets their mean energies around the 10% and the 90% mark: Cu 3d, 9.9 electrons at −2.74 eV (−2.81 to −2.69); Ag 4d, 9.9 electrons at −4.98 eV (−5.11 to −4.87). Energies are from the Fermi level, and states are counted down to −12 eV. A shell may have gaps between its marks, and a little weight in a distant band can pull either one far out.", "A run for this analysis departs from the ground state's: a moment differs by 0.67 μB. So one of the two isn't converged, or they are in different states. For that reason its figures, which follow, don't count as the crystal's values. States at the Fermi level, per eV and per atom of each element: Sr 4d 0.693, Cu 3d 0.043 and Ag 4d 0.024. So the states there are 69% Sr 4d, 1% Cu 3d, 1% Ag 4d and 30% in other orbitals. The d shell of Sr is wide enough to take in part of its neighbours' states, so its share can be too high. All the states, of both spins, per eV and atom: 0.727 at the Fermi level. Below it they average 0.784 over 0.3 eV and 0.601 over 1.5 eV, and above it 1.082 and 1.225. Within 1.5 eV of the Fermi level, and averaged over about 0.1 eV, that density is highest (1.39) at +1.00 eV. It is lowest (0.41) at −1.00 eV.", "The remaining notes are on the crystal's structure and ground state.", "The magnetic order is undecided, since no order with opposed spins was tried."]}, "run_times": {"this_property": ["Our DFT code, r²SCAN single point with density of states, 8 runs (11 atoms, 810-point k-mesh for the density of states, spin-polarised): from 8.4 min (150 k-points) to 46 min (392 k-points) on 16 vCPUs, summing to 2.5 h.", "Of these, the runs added for the analysis of the shells (methods run: r²SCAN) used 19 vCPU-hours.", "Of these, the runs added for the analysis of the Fermi level (methods run: r²SCAN) used 21 vCPU-hours.", "A calculation may also rest on runs that weren't added for it."]}}